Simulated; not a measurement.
{"formula": "Li4CrSbO6", "space_group": "C2", "property": "Mössbauer parameters", "of": {"nucleus": "121Sb"}, "method": {"name": "r²SCAN", "program": "dft", "known_error": "In our tests its isomer shifts missed 16 measured ones by 0.5 mm/s on average, and its quadrupole couplings missed 83 measured ones of various elements, three of them Sb's, by 10% in the median."}, "notes": ["The parameters are for atoms at rest. Velocities are for the γ ray of 37.13 keV. They are calculated without the U, on the structure and in the magnetic order that r²SCAN+U gave. The coupling is eQVzz, for the ground level's tabulated quadrupole moment Q of −543 mb (Stone, IAEA, INDC(NDS)-0833, 2021).", "The hyperfine field rests on the calculated magnetic order, leaves out its orbital and dipolar parts, and isn't given as a value. At Sb in Pd₂MnSb it was 15% too large (Phys. Rev. C 13, OSTI 7362589).", "The isomer shift is against InSb, from the density at the nucleus by a straight line that is fitted to the measured shifts of 16 sites. In our tests that line put InSb itself at +0.47 mm/s, and not at zero. How well it ranks similar crystals hasn't been tested.", "Spin–orbit coupling is left out, which can move the gradients at and beside Sb. In our tests it moved some heavy elements' by next to nothing, and Bi's in Bi₂Se₃ by over half.", "The gradients are those of the magnetic state, whose order, uneven filling of the orbitals or slight distortion can give a site a gradient or an asymmetry that the structure's symmetry forbids.", "Where the asymmetry is near 1, the signs and Vzz's axis say little.", "The remaining notes are on the crystal's structure and ground state.", "In our tests on oxides, the gap in r²SCAN with a U missed measured ones by 0.5 eV on average, and was about as often too wide as too narrow.", "r²SCAN+U can choose the wrong magnetic order, or give one to a crystal that really has none."], "values": {"sites": {"Sb": {"isomer_shift_mm_per_s": 7.6, "quadrupole_coupling_mm_per_s": -1.07, "Vzz_1e21_V_per_m2": 2.44, "asymmetry": 0.9, "Vzz_axis": "at 68° to its shortest bond (to O)", "contact_hyperfine_field_T": null}}}, "structure": {"cell": {"a": 5.131, "b": 8.875, "c": 5.121, "beta": 109.59}, "sites": [["Li", "2a", 0, 0, 0], ["Li", "2a", 0, 0.3186, 0], ["Li", "2a", 0, 0.6728, 0], ["Li", "2b", 0, 0.1613, 0.5], ["Cr", "2b", 0, 0.8293, 0.5], ["Sb", "2b", 0, 0.4952, 0.5], ["O", "4c", 0.2235, 0.661, 0.7329], ["O", "4c", 0.2455, 0.4857, 0.272], ["O", "4c", 0.2475, 0.8391, 0.2695]], "relaxed_in": "r²SCAN+U (U = 1 eV on Cr)", "starting_structure": "a calculated one from the Open Quantum Materials Database"}, "ground_state": {"method": "r²SCAN+U", "program": "dft", "energy_above_hull_meV_per_atom": 0, "magnetic_order": "antiferromagnetic"}, "notes_on_the_results": {"notes": ["At Sb the calculation gives a contact hyperfine field of size 13.3 T.", "By Löwdin's projections, Sb's valence shell holds 1.00 s and 1.86 p electrons, of which the p orbital along the axis of Vzz holds 0.62 electrons, and the two across it 0.62 each on average. These counts move charge from anions to cations, so they compare only between sites with like neighbours, and to about 0.03 electron. In our tests an imbalance of under 0.2 electron followed the gradient poorly. In a few test crystals an s electron was worth about −19 mm/s of shift, and a p electron +1."]}, "run_times": {"this_property": ["r²SCAN single point, 2 runs (24 atoms, spin-polarised): 21 s (48 k-points) and 45 s (192 k-points) on 16 vCPUs (Intel Xeon).", "r²SCAN single point with electric field gradients (24 atoms, 192 k-points, spin-polarised): 47 s on 16 vCPUs (Intel Xeon).", "r²SCAN single point (24 atoms, 192 k-points, spin-polarised): 65 s on 16 vCPUs (Intel Xeon).", "Together these used 47 vCPU-minutes."]}}